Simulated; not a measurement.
{"formula": "Mg3Pd", "space_group": "Pnma", "property": "relaxed structure and formation energy", "method": {"name": "r²SCAN", "program": "dft", "known_error": "On alloys and other crystals with few anions or none in our tests, it missed measured formation enthalpies by 0.05 eV per atom and volumes by 1.5% on average. Its competing phases and elements may have used any of our builds. Put on one zero, their energies agreed within 0.13 meV per atom in nine of ten, but about one magnetic run in fifty ended in another state."}, "notes": ["A learned potential took the relaxation's first steps, and DFT finished it. No distortion of lower symmetry was looked for, except any that an order of spins or orbitals brings, so the crystal may be unstable against one.", "The hull is built from a list of measured and predicted phases of these elements, in the same method. Most of those were relaxed by a learned potential and then loosely by DFT, which in a few left the potential's cell as it was.", "In our tests the cohesive energies of 22 transition metals missed by 0.4 eV per atom on average, and a compound carries its elements' errors in proportion.", "The states at the Fermi level are averaged over about 0.1 eV.", "A label such as Mg1 counts that element's sites, in the structure's order.", "The formation energy is relative to hcp Mg and fcc Pd (ferromagnetic in r²SCAN, unlike the real metal; the moments lower that metal by about 10 meV per Pd atom)."], "values": {"formation_energy_eV_per_atom": -0.403, "energy_above_hull_meV_per_atom": 16, "cohesive_energy_eV_per_atom": 2.71, "band_gap_eV": 0.0, "states_at_fermi_level_per_eV_per_atom": 0.4, "unenhanced_sommerfeld_coefficient_mJ_per_K2_per_mol_of_atoms": 0.94, "density_g_per_cm3": 3.75, "volume_Å3_per_atom": 19.85, "magnetic_order": "none", "dimensions_of_bonding": 3, "is_polar": false, "nearest_neighbours_Å": {"Mg–Pd": 2.67}, "neighbours": {"Mg1": "3 Pd (1 at 2.71, 1 at 2.80 and 1 at 3.00 Å) and 10 Mg at 3.19 to 3.34 Å", "Mg2": "3 Pd (1 at 2.67, 1 at 2.69 and 1 at 2.76 Å) and 9 Mg at 2.96 to 3.34 Å", "Pd": "9 Mg at 2.67 to 3.00 Å"}, "lowest_mixture_of_other_formulas": [{"formula": "Mg5Pd2", "space_group": "P6_3/mmc", "share_of_atoms": 0.515, "formation_energy_eV_per_atom": -0.468, "structure_is_from": "the Materials Project"}, {"formula": "Mg26Pd7", "space_group": "Fm-3", "share_of_atoms": 0.485, "formation_energy_eV_per_atom": -0.366, "structure_is_by_analogy": true}], "energy_above_that_mixture_meV_per_atom": 16}, "measured": ["Measured on Mg3Pd (P63cm): volume 19.39 Å³/atom (293 K, diffraction)."], "structure": {"cell": {"a": 7.29, "b": 8.157, "c": 5.341}, "sites": [["Mg", "4c", 0.0292, 0.25, 0.1048], ["Mg", "8d", 0.1707, 0.0569, 0.6219], ["Pd", "4c", 0.3736, 0.25, 0.9149]], "relaxed_in": "r²SCAN", "before_relaxation": {"source": "a guess, made by putting other elements into another crystal's structure, and relaxing or resizing it with learned potentials", "space_group": "Pnma", "cell": {"a": 7.279, "b": 8.243, "c": 5.243}, "sites": [["Mg", "4c", 0.0264, 0.25, 0.0995], ["Mg", "8d", 0.1714, 0.0604, 0.616], ["Pd", "4c", 0.3712, 0.25, 0.9229]]}}, "notes_on_the_results": {"notes": ["Another structure of this formula, a measured one (COD 8102899) in space group P6_3cm, lies 13 meV per atom below the crystal. That structure has a formation energy of −0.416 eV per atom and 19.2 Å³ per atom, and is listed with 24 atoms in its primitive cell. On its own mesh of k-points, that structure's gap is zero in r²SCAN.", "The relaxed crystal is itself among the listed phases, one built by analogy with a form of Ca₃Pd.", "No moments survive from a start with parallel spins."]}, "run_times": {"relaxation_and_ground_state": ["The learned potential PET-MAD, first guess at the structure, which DFT may not use (16 atoms): 12 s on 4 vCPUs (AMD EPYC).", "r²SCAN single point, 2 runs (16 atoms): 20 s (120 k-points, light settings) and 89 s (45 k-points, spin-polarised) on 4 vCPUs (Intel Xeon).", "r²SCAN single point, 2 runs (16 atoms): 13 s (120 k-points, spin-polarised, light settings) and 19 s (280 k-points) on 16 vCPUs (Intel Xeon).", "r²SCAN relaxation, 2 runs (16 atoms, 5 steps): 23 s (128 k-points) and 33 s (280 k-points) on 16 vCPUs (Intel Xeon).", "r²SCAN single point with band energies (16 atoms, 144 k-points, bands at 145 k-points): 17 s on 16 vCPUs (Intel Xeon).", "Together these used 36 vCPU-minutes."]}}